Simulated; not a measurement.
{"film": "amorphous Ta₃N₅", "guest": "Rh", "charge": "+1", "method": "Plane-wave PAW DFT in our DFT code, at Γ, in fixed periodic cells with one added atom of the guest. Many starts were proposed by a learned potential, and r²SCAN found every structure here, with a cutoff of 330 eV, coarse grids and a held total spin. Energies are single points at those structures, with a free spin and the program's search for lower electronic states, in r²SCAN, r²SCAN+rVV10 and PBEsol at 570 eV, and in HSE06 and DD-PBE0 at 510 eV. (The cutoffs are smooth, and the program's warnings quote their upper ends, 10% higher.) Another method may prefer another site, spin or path than r²SCAN's. DD-PBE0 is PBE0 with 1/ε∞ of exact exchange, here 0.11. A full shell with a wide gap was tested for a magnetic state only in r²SCAN. There is no spin–orbit coupling, and no thermal or zero-point term. A cell's highest filled and lowest empty Kohn–Sham levels are given where they lie at the guest, shifted for its images, which can put them outside the gap.", "cells": "The film is modelled by 5 periodic cells, with no surface, which were chosen from 8 for a low energy and a wide gap. They were quenched from the melt, with springs to keep hot anions from pairing: 3 by the learned potential NEP89, under 1 GPa, at a median of about 40 K/ps and 2 by the learned potential PET-MAD-S 1.6 at a median of about 300 K/ps. The learned potential PET-MAD-S 1.6 then annealed each briefly and kept whichever of 230 or more local disturbances lowered it, and r²SCAN+rVV10 relaxed it to zero stress. This record uses 2 of them.", "check_against_measurements": "This film and charge haven't been checked. In the method's main check, which it missed, singly charged ions' barriers in SiO₂ and As₂Se₃ were about a quarter too low. Six looser comparisons were from 56% too low to 31% too high, and four disputed or doubtful measurements were missed by factors of 2 to 9.", "known_errors": "Cells' barriers scatter by a median 21% of their mean. A missed chain leaves a barrier too high, and a missed site too low. Searched twice as hard from another seed, 11 barriers under 2.8 eV moved by a mean of 7% (37% at worst). Higher ones are usually too high: 11 moved by a mean of 12% (39% at worst), mostly downwards. The RPA, at r²SCAN's structures, differed from 113 full shells' barriers by a mean of 4%, and VASP's r²SCAN from 14 barriers by 1%. In cells four times as large, 9 barriers at charge +1 moved by a mean of 1.4%, and 3 other saddles weren't found again. Real films have rarer and deeper traps, and other defects, than a few small cells do.", "film_alone": {"atoms_in_a_cell": {"N": 70, "Ta": 42}, "density_g_per_cm3": 10.28, "r²SCAN_permittivity_at_Γ_as_a_median_of_three_cells": {"static": 42.15, "optical": 8.98}, "gap_at_Γ_eV": {"r²SCAN": 1.71, "r²SCAN+rVV10": 1.7, "PBEsol": 1.41, "HSE06": 2.33, "DD-PBE0": 2.14}}, "definitions": "A cell's barrier is the highest top on the lowest chain of hops found that takes the guest from its lowest site to a site at least 10 Å away, and counts from the lowest site. The search, in r²SCAN, pulled the guest from the low sites in many directions, ran elastic bands between some of them, converged the saddles that mattered, and relaxed to both sides of each. The other methods were run only at the first site and r²SCAN's one or two highest tops, so they can miss their own highest. It's that atom's own barrier, with no field and no other defect. The charge is the whole cell's, and the barrier has no correction for its images. The film's strain energy is that of its atoms as they stand, with the guest taken away, over the untouched film. Its lasting change compares the last site with the first, each emptied and relaxed. Two of the film's atoms count as bonded up to 0.33 Å over their covalent radii's sum, unless both are Si, Ge, B or P and they share two or more N, O or C neighbours. A bond is listed as broken or made only if their distance also changes by over 0.5 Å, and a metal's contacts with metals, Si or Ge aren't listed.", "this_charge's_mean_energy_over_the_stablest_at_mid-gap_eV": {"r²SCAN": 0.21, "HSE06": 0.48}, "mean_barrier_eV": {"r²SCAN": 2.77, "r²SCAN+rVV10": 2.82, "PBEsol": 2.51, "HSE06": 2.77, "DD-PBE0": 2.79}, "methods_spread_percent_of_r²SCAN's": 11, "methods_agree_on_the_cells'_order": true, "rates": {"about": "log₁₀ of the rate a second of such a move, from each method's mean barrier, with an assumed prefactor of 10¹³ a second, no field, and the film and the charge unchanged. An error of 0.2 eV is 1.5 powers of ten at 400 °C.", "100 °C": {"r²SCAN": -24.4, "r²SCAN+rVV10": -25.1, "PBEsol": -20.9, "HSE06": -24.4, "DD-PBE0": -24.7, "r²SCAN's_slowest_and_fastest_cells": [-26.8, -22.1]}, "400 °C": {"r²SCAN": -7.7, "r²SCAN+rVV10": -8.1, "PBEsol": -5.8, "HSE06": -7.7, "DD-PBE0": -7.9, "r²SCAN's_slowest_and_fastest_cells": [-9.1, -6.5]}}, "by_cell": {"cell 1": {"search": "168 pulls and 10 bands met 75 sites and 15 converged saddles, in 6,098 force calls, of which the last 4,009 gained little or nothing.", "barrier_eV": {"r²SCAN": 2.6, "r²SCAN+rVV10": 2.63, "PBEsol": 2.22, "HSE06": 2.46, "DD-PBE0": 2.53}, "r²SCAN": {"lowest_site": {"film's_bonds_changed": "none", "neighbours_Å": "N 2.05, N 2.10, N 2.17, N 2.43, N 2.57, Ta 2.78", "guest's_Bader_charge_e": 0.52, "cell's_moment_μB": 0, "highest_filled_level": {"over_the_film's_valence_edge_eV": 0.18, "share_on_the_guest": 0.31}, "film's_strain_energy_eV": 1.52, "atoms_within_3.6_Å_of_the_guest_xyz": "N -1.41 -0.23 -1.47; N 0.20 -1.91 -0.86; N -1.06 1.61 1.00; N 2.16 0.59 0.93; N -1.92 -0.96 1.42; Ta -1.83 -1.96 -0.32; Ta 2.32 1.05 -1.12; Ta 0.26 -0.99 -2.77; Ta -0.54 3.01 -0.12; N 1.04 0.83 -2.77; N 1.51 2.83 -0.72; N 2.95 -1.09 -0.98; Ta -2.44 0.74 2.14; N -0.56 -3.08 1.47; N -1.08 2.71 -2.08"}, "highest_top": {"distance_from_the_lowest_site_Å": 8.8, "film's_bonds_changed_since_then": "none", "neighbours_Å": "N 1.97, N 2.03, N 2.11, N 2.54, Ta 2.56, Ta 2.61, N 2.64", "guest's_Bader_charge_e": 0.48, "cell's_moment_μB": 0, "highest_filled_level": {"over_the_film's_valence_edge_eV": 0.19, "share_on_the_guest": 0.33}, "lowest_empty_level": {"over_the_film's_valence_edge_eV": 1.29, "share_on_the_guest": 0.31}, "film's_strain_energy_eV": 1.52, "atoms_within_3.6_Å_of_the_guest_xyz": "N -0.92 -0.75 1.57; N 1.26 0.93 -1.29; N -1.57 1.33 -0.48; N 1.05 -2.14 -0.87; Ta -1.35 1.37 1.69; Ta 2.45 -0.66 -0.64; N 2.22 -0.72 1.25; Ta -0.45 1.16 -2.34; Ta 0.31 -2.43 1.23; N -1.21 -0.72 -2.63; N 0.24 2.41 1.83; Ta -0.25 -2.45 -2.48"}, "hops": [{"top_eV": 1.14, "neighbours_at_the_top_Å": "N 1.97, N 2.15", "next_site_eV": 0.71, "neighbours_there_Å": "N 2.04, N 2.08, N 2.17", "guest_moves_Å": 3.7, "film's_largest_move_Å": 0.3, "lesser_sites_passed": 2}, {"top_eV": 1.75, "neighbours_at_the_top_Å": "N 1.99, N 2.10, N 2.12, N 2.42, Ta 2.63, N 2.69", "next_site_eV": 0.82, "neighbours_there_Å": "N 1.98, N 2.06, N 2.10, N 2.21", "guest_moves_Å": 3.3, "film's_largest_move_Å": 0.5, "lesser_sites_passed": 1}, {"top_eV": 2.13, "neighbours_at_the_top_Å": "N 2.01, N 2.06, N 2.21, Ta 2.58, N 2.71", "next_site_eV": 0.65, "neighbours_there_Å": "N 2.11, N 2.12, N 2.16, N 2.18, Ta 2.56, Ta 2.61", "guest_moves_Å": 1.6, "film's_largest_move_Å": 0.5, "lesser_sites_passed": 1}, {"top_eV": 1.31, "neighbours_at_the_top_Å": "N 1.90, N 2.06, N 2.15", "next_site_eV": 0.11, "neighbours_there_Å": "N 2.03, N 2.05, N 2.08, N 2.25, N 2.38, Ta 2.59", "guest_moves_Å": 3.7, "film's_largest_move_Å": 0.9, "lesser_sites_passed": 4}, {"top_eV": 1.18, "neighbours_at_the_top_Å": "N 2.06, N 2.11, N 2.22, N 2.24, N 2.25", "next_site_eV": 0.61, "neighbours_there_Å": "N 2.01, N 2.04, N 2.12, N 2.17", "guest_moves_Å": 1.1, "film's_largest_move_Å": 0.9, "lesser_sites_passed": 1}, {"top_eV": 2.6, "neighbours_at_the_top_Å": "N 1.97, N 2.03, N 2.11, N 2.54, Ta 2.56, Ta 2.61, N 2.64", "next_site_eV": 0.71, "neighbours_there_Å": "N 2.04, N 2.08, N 2.17", "guest_moves_Å": 4.4, "film's_largest_move_Å": 0.8, "lesser_sites_passed": 4}], "film's_bonds_changed_at_the_end": "none", "lasting_change_in_the_film_eV": 0.0}}, "cell 2": {"search": "9 paths that a learned potential proposed, 164 pulls and 13 bands met 136 sites and 41 converged saddles, in 10,298 force calls, of which the last 5,048 gained little or nothing.", "barrier_eV": {"r²SCAN": 2.95, "r²SCAN+rVV10": 3.0, "PBEsol": 2.8, "HSE06": 3.08, "DD-PBE0": 3.04}, "r²SCAN": {"lowest_site": {"film's_bonds_changed": {"broken": {"Ta–N": 1}, "made": {"Ta–N": 4}}, "neighbours_Å": "N 2.02, N 2.09, N 2.18, N 2.21, Ta 2.60", "guest's_Bader_charge_e": 0.45, "cell's_moment_μB": 0, "highest_filled_level": {"over_the_film's_valence_edge_eV": 0.04, "share_on_the_guest": 0.4}, "film's_strain_energy_eV": 0.96, "atoms_within_3.6_Å_of_the_guest_xyz": "N 1.08 -1.14 -1.28; N 0.86 1.67 -0.91; N -0.17 -1.98 0.90; N -0.92 1.41 1.43; Ta 0.42 -0.74 2.46; Ta 2.60 -0.66 -0.08; N -2.46 0.77 -0.96; Ta -0.33 -2.72 -1.02; N 2.26 0.20 1.89; Ta 0.40 2.88 0.69; Ta 1.21 -0.02 -3.01; N -1.46 -0.92 2.92; N -2.45 -2.34 -0.35; N -0.61 0.93 -3.22; Ta -2.98 1.63 0.74; N -1.23 -1.91 -2.67"}, "highest_top": {"distance_from_the_lowest_site_Å": 5.4, "film's_bonds_changed_since_then": {"broken": {"Ta–N": 5}, "made": {"Ta–N": 1}}, "neighbours_Å": "N 1.90, N 1.91, N 2.00, Ta 2.43, Ta 3.37", "guest's_Bader_charge_e": 0.3, "cell's_moment_μB": 0, "highest_filled_level": {"over_the_film's_valence_edge_eV": 0.3, "share_on_the_guest": 0.37}, "lowest_empty_level": {"over_the_film's_valence_edge_eV": 1.14, "share_on_the_guest": 0.26}, "film's_strain_energy_eV": 2.23, "atoms_within_3.6_Å_of_the_guest_xyz": "N -0.56 1.78 0.36; N -0.48 -1.55 -1.00; N 0.68 -1.42 1.24; Ta -0.26 0.41 2.38; Ta 1.49 -2.08 -0.78; Ta -0.37 -0.56 -2.77; Ta -0.97 2.54 -1.43; N 1.44 1.58 2.23; N -1.67 1.02 -2.54; N 1.71 -1.21 -2.45; N 3.15 -0.86 -0.14; Ta 3.10 0.74 1.09; N 2.58 2.30 -0.07; N -1.87 -1.22 2.71; Ta -1.40 -3.22 -0.37; Ta -2.73 2.03 1.13"}, "hops": [{"top_eV": 2.91, "neighbours_at_the_top_Å": "N 1.94, N 2.03, N 2.21, N 2.52, N 2.65, Ta 2.84", "next_site_eV": 0.56, "neighbours_there_Å": "N 1.99, N 2.02, N 2.07, N 2.16, N 2.60", "guest_moves_Å": 4.2, "film's_largest_move_Å": 0.9, "lesser_sites_passed": 4}, {"top_eV": 1.4, "neighbours_at_the_top_Å": "N 2.00, N 2.06, N 2.15, N 2.51, N 2.51, N 2.53, Ta 2.73", "next_site_eV": 0.12, "neighbours_there_Å": "N 1.99, N 2.06, N 2.13, N 2.14", "guest_moves_Å": 1.7, "film's_largest_move_Å": 1.1, "lesser_sites_passed": 1}, {"top_eV": 2.95, "neighbours_at_the_top_Å": "N 1.90, N 1.91, N 2.00, Ta 2.43, Ta 3.37", "next_site_eV": 0.68, "neighbours_there_Å": "N 2.07, N 2.15, N 2.19, N 2.21, Ta 2.60, Ta 2.66", "guest_moves_Å": 3.2, "film's_largest_move_Å": 0.5, "lesser_sites_passed": 1}, {"top_eV": 1.85, "top_is": "the highest point of a pull or a band, as no saddle converged", "neighbours_at_the_top_Å": "N 2.05, N 2.23, N 2.28, N 2.49, Ta 2.51, N 2.57, Ta 2.70", "next_site_eV": 0.28, "neighbours_there_Å": "N 1.99, N 2.04, N 2.06, N 2.08", "guest_moves_Å": 2.6, "film's_largest_move_Å": 0.3, "lesser_sites_passed": 1}, {"top_eV": 2.32, "neighbours_at_the_top_Å": "N 2.04, N 2.11, N 2.17, N 2.21, N 2.60, Ta 2.63", "next_site_eV": 0.57, "neighbours_there_Å": "N 2.04, N 2.04, N 2.06, N 2.17, N 2.63, Ta 2.64", "guest_moves_Å": 2.8, "film's_largest_move_Å": 0.9, "lesser_sites_passed": 2}, {"top_eV": 2.26, "neighbours_at_the_top_Å": "N 1.97, N 1.99, N 2.05, Ta 2.82", "next_site_eV": 0.81, "neighbours_there_Å": "N 2.02, N 2.08, N 2.10, N 2.38, N 2.38", "guest_moves_Å": 3.7, "film's_largest_move_Å": 0.8, "lesser_sites_passed": 4}], "film's_bonds_changed_at_the_end": {"broken": {"Ta–N": 4}, "made": {"Ta–N": 1}}, "lasting_change_in_the_film_eV": -0.05}}}, "run_times": ["further relaxations at one charge, in r²SCAN at the searches' cutoff, in our DFT code, 2 runs (113 atoms): 96 to 105 s each on one H100.", "a stretch of the search for hops, in r²SCAN at the searches' cutoff, in our DFT code, 3 runs (113 atoms): 397 to 734 s each on one H100.", "bands that could complete a lower chain, in r²SCAN at the searches' cutoff, in our DFT code, 2 runs (113 atoms): 50 to 63 s each on one H100.", "single points in r²SCAN, with the search for lower states, in our DFT code, 7 runs (112 to 113 atoms): 126 to 3,021 s each on 8 vCPUs (AMD EPYC 9755, Intel Xeon).", "single points in r²SCAN, then r²SCAN+rVV10, then PBEsol, with the search for lower states, in our DFT code, 5 runs (113 atoms): 621 to 1,128 s each on 8 vCPUs (AMD EPYC 9755, Intel Xeon).", "single points in HSE06, then DD-PBE0, with the search for lower states, in our DFT code, 5 runs (113 atoms): 45 to 66 s each on one H100.", "relaxations of the film with the guest taken out, in r²SCAN at the searches' cutoff, in our DFT code, 2 runs (112 atoms): 234 to 357 s each on 4 vCPUs (AMD EPYC 9755).", "searches for saddles and their ends with a learned potential, and not DFT, 2 runs (113 atoms): 753 to 941 s each on one shared H100.", "saddles from proposed paths, in r²SCAN at the searches' cutoff, in our DFT code (113 atoms): 271 s on one H100."]}